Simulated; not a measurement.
{"formula": "CoSn", "space_group": "P6/mmm", "property": "thermal expansion", "method": {"name": "the quasi-harmonic approximation to first order (Grüneisen's relation), by finite displacements in r²SCAN", "program": "The DFT code for the forces and stresses, with our own scripts for the phonons and their sums", "known_error": "In our test of r²SCAN on 24 metals, mostly elements, the mean coefficient near 300 K was typically 10% from the measured one, and nine in ten were within 27%, while along an axis r²SCAN and PBEsol differed by up to 7 × 10⁻⁶/K in seven metals, and by 17 in a layered one."}, "notes": ["The phonons are frozen waves at 3 special wavevectors, in supercells of up to 24 atoms, with the crystal pulled and pushed by up to 0.8%.", "The modes and the stiffness are kept as at 0 K, so above 300 K a real crystal's coefficient usually rises further than these do.", "The full quasi-harmonic approximation, which lets the crystal soften as it swells, is no surer than the first order. Here the full approximation takes each frequency as a straight line in the strain. In our test on seven cubic crystals, a fifth to a third of its rise over the first-order value came from that simplification.", "The listed modes are at the volume of 0 K, and their Grüneisen parameters are for pressure from all sides. A single mode's is less sure than a group's, above all at a low frequency.", "In a metal the axes are much less sure than their mean.", "Left out are defects, melting and other changes of phase, and any anharmonicity beyond the modes' shift with strain.", "The spins are held in their order of 0 K at every temperature, so the change of volume as that order is lost, as in Invar, is left out too, as is their heat capacity.", "Heat's excitation of an ion's low-lying d or f levels isn't calculated, so where such levels are unequally filled the axes can be far off.", "In our test of r²SCAN on magnetic metals, the mean coefficient was 1% too high for Fe, 18% too high for Co, 19% too low for Ni (against values from memory), and 2.4 times the measured one for Cr, which is near its Néel point.", "A mean coefficient is over the directions, and at one temperature unless a range is named. The bulk moduli are Reuss's bound. Those at 0 and 300 K are the static lattice's at those temperatures' volumes, so they have only the softening that comes from swelling. The modes are grouped by frequency, and their Grüneisen parameters are weighted by heat capacity. Those, the thermal pressures and any compliances are at the volume of 0 K with zero-point motion, and the mean coefficient is the thermal pressure over three times the modulus there.", "Wavevectors q are in the reciprocal axes of the conventional cell.", "The values leave out spin–orbit coupling.", "The remaining notes are on the crystal's structure and ground state.", "r²SCAN puts the magnetic metals Cr, Fe and Co too low in energy beside many of their compounds, so one that has been made can seem unstable, most of all where that element is among its competing phases. r²SCAN puts grey tin, the reference for Sn, about 0.1 eV per atom too far below white tin, the metal (against the real difference in Mehl et al., arXiv:2010.07168). So a metal's formation energy can be about 0.1 eV too high for each Sn atom, as our fit to measured intermetallics also finds, with a wide scatter. That changes its energy above the hull only where elemental Sn is a competing phase.", "r²SCAN can give a metal moments that are too large, or that the real one lacks, and can choose the wrong order."], "caution": "The crystal's structure or ground state is in some doubt; see the notes after the results.", "structure": {"cell": {"a": 5.256, "c": 4.291}, "sites": [["Co", "3f", 0.5, 0, 0], ["Sn", "1a", 0, 0, 0], ["Sn", "2d", "1/3", "2/3", 0.5]], "relaxed_in": "r²SCAN", "starting_structure": "a calculated one from the Materials Project"}, "values": {"mean_linear_expansion_at_300_K_1e-6_per_K": 11.2, "expansion_by_axis_at_300_K_1e-6_per_K": {"a": 11.4, "b": 11.4, "c": 10.7}, "thermal_pressure_by_axis_at_300_K_MPa_per_K": {"a": 3.6, "b": 3.6, "c": 3.4}, "compliances_at_0_K_per_TPa": {"S11 + S12": 3.94, "S13": -0.88, "S33": 5.08}, "mean_linear_expansion_by_temperature_1e-6_per_K": {"100 K": 7.3, "200 K": 10.4, "300 K": 11.2, "400 K": 11.5, "500 K": 11.6, "700 K": 11.8, "1000 K": 11.9, "1300 K": 12.0}, "mean_linear_expansion_from_300_to_1000_K_1e-6_per_K": 11.7, "fully_quasi_harmonic_expansion_at_300_K_1e-6_per_K": 11.8, "mean_gruneisen_parameter_at_300_K": 1.53, "mean_frequency_by_third_of_the_modes_cm-1": {"lowest": 94, "middle": 159, "highest": 222}, "gruneisen_parameter_by_third_of_the_modes": {"lowest": 1.0, "middle": 1.7, "highest": 2.0}, "part_of_mean_expansion_by_third_of_the_modes_1e-6_per_K": {"lowest": 2.5, "middle": 4.1, "highest": 4.6}, "thermal_pressure_at_300_K_MPa_per_K": 3.6, "zero_point_swelling_percent_of_volume": 0.44, "volume_at_300_K_Å3_per_atom": 17.31, "density_at_300_K_g_per_cm3": 8.52, "static_bulk_modulus_GPa": 108, "bulk_modulus_at_0_K_GPa": 106, "bulk_modulus_at_300_K_GPa": 103, "heat_capacity_at_constant_pressure_at_300_K_J_per_K_mol_atoms": 24.4, "specific_heat_at_300_K_J_per_g_K": 0.275, "electrons_part_of_heat_capacity_J_per_K_mol_atoms": 0.4, "calculated_wavevectors": [{"at": "q = (0, 0, 1/4)", "percent_of_zone": 25.0, "modes_as_cm-1_and_gruneisen_parameter": [[50, 1.4], [50, 1.3], [76, 1.0], [100, 1.1], [103, 0.9], [118, 1.1], [137, 1.6], [139, 1.6], [148, 1.6], [149, 1.6], [180, 1.47], [183, 1.59], [190, 2.05], [196, 2.08], [234, 2.0], [235, 1.9], [246, 1.97], [273, 1.98]]}, {"at": "q = (1/2, 0, 1/4)", "percent_of_zone": 25.0, "modes_as_cm-1_and_gruneisen_parameter": [[73, 1.3], [77, 0.7], [82, 0.0], [97, 1.1], [112, 0.9], [132, 1.9], [136, 1.6], [140, 1.5], [142, 1.9], [152, 1.7], [186, 1.93], [191, 1.75], [198, 2.17], [208, 2.2], [209, 2.18], [216, 1.89], [242, 2.08], [248, 1.59]]}, {"at": "q = (1/2, 0, 1/4)", "percent_of_zone": 50.0, "modes_as_cm-1_and_gruneisen_parameter": [[76, 1.1], [78, 0.7], [94, 0.3], [99, 0.5], [111, 1.1], [132, 1.8], [133, 1.6], [147, 1.5], [152, 1.7], [154, 1.5], [185, 1.94], [194, 2.11], [195, 2.01], [200, 2.11], [205, 1.96], [215, 1.86], [240, 2.03], [264, 1.96]]}]}, "ground_state": {"method": "r²SCAN", "program": "dft", "energy_above_hull_meV_per_atom": 52, "magnetic_order": "antiferromagnetic"}, "notes_on_the_results": {"notes": ["As a check, a set that samples the zone more coarsely (2 special wavevectors, in supercells of up to 24 atoms) gives a mean coefficient of 11.3 × 10⁻⁶/K and a mean Grüneisen parameter of 1.54, both at 300 K. Along an axis the two sets' coefficients differ by up to 1.6 × 10⁻⁶/K. Both sets were chosen by the learned potential PET-OMat, which gives 14.3 × 10⁻⁶/K for the mean coefficient at 300 K, on a structure that the potential relaxed and DFT didn't.", "In the coarser set of wavevectors, the Grüneisen parameters of the groups of modes differ by up to 0.08, and their mean frequencies by up to 5%.", "Modes with a negative Grüneisen parameter cancel under 1% of what the rest adds to the mean coefficient. In the coarser set that share is 0%.", "In DFT the crystal has no imaginary mode at the wavevectors that were calculated for these numbers, near the volume that zero-point motion gives it. The electrons are smeared by 0.25 eV, which can hide an instability that comes from states near the Fermi level. The crystal is stable throughout the zone in the learned potential PET-OMat, on a structure that the potential relaxed and DFT didn't.", "A wavevector is listed more than once where its magnetic state makes waves of that name unlike.", "A separate calculation of its harmonic spectrum, by frozen waves, found no imaginary mode at its own wavevectors.", "The remaining notes are on the crystal's structure and ground state.", "A non-collinear magnetic order, of which none was calculated, is likely to be lower.", "In its magnetic order, a distortion strains the crystal by up to 1.7% and shifts atoms by up to 0.02 Å, which is averaged out in the structure that is given."]}, "run_times": {"this_property": ["The learned potential PET-OMat, relaxation, and quasi-harmonic phonons in supercells (6-atom unit cell): 56 s on 4 vCPUs (Intel Xeon).", "r²SCAN single point, 58 runs (spin-polarised): from 21 s (12 atoms, 480 k-points) to 3.1 min (24 atoms, 96 k-points) on 16 vCPUs, summing to 1.7 h.", "Together these used 27 vCPU-hours."]}}